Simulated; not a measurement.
{"title": "Diffusion of Re through Ta₂N, by Ta vacancies", "series": ["Guests in Ta₂N, on the Ta site", "Re in conducting nitrides, on a metal's site"], "method": "Plane-wave PAW DFT in our DFT code, in a neutral periodic cell of the ideal crystal, of fixed size, at 0 K, with no zero-point energy or spin–orbit coupling. The learned potential PET-OMat-S 1.0 proposed starting structures, and gives none of the values. r²SCAN relaxed them with quicker settings: a 2×2×2 k-mesh, a smearing of 0.2 eV, coarser grids, larger cores for a host's late metals, and plane waves that fade out around 390 eV. r²SCAN's energies are single points at those structures, on a 6×6×6 mesh (interpolated from a coarser one) with that cutoff at 510 eV and a search for lower electronic and magnetic states, and are extrapolated from a smearing of 0.1 eV to none. PBEsol, RPBE and optB86b-vdW gave single points on the coarse mesh, with spin only where r²SCAN has moments and with those structures stretched to each one's own lattice, and take r²SCAN's correction for the mesh. As a second code, VASP repeated r²SCAN's single points on the coarse mesh, at 600 eV and with its own PAW datasets, and takes the same correction. It's left out where its run seems to have lost the guest's moment, or didn't converge. Tantalum has 13 valence electrons.", "search": "The potential found 24 forms and tried 98 paths between them. r²SCAN then made 15 relaxations, screened the saddles that could matter by single points, and made 11 climbing-image elastic bands, from bent starts. No saddle's vibrations were calculated. The search allows one vacancy, within 5.5 Å of the guest, and at most one host atom on a wrong site, so it leaves out clusters of vacancies. This is diffusion through the perfect lattice, while in a real film grain boundaries are often much faster.", "definitions": "The migration barrier is the highest saddle of the lowest path found on which the guest can travel without end, over the defect's lowest form. The pair has to travel as a whole, so the vacancy must also get round the guest, or leave it and come back. A binding energy is positive where the two attract. The activation energies are the highest saddle over the lone guest on its site, with and without the cost of making the vacancy, and hold at low temperature while few guests are paired. But where a vacancy costs less than the binding energy, most guests on these sites are paired in equilibrium, so the one with equilibrium vacancies counts from the pair, and equals the migration barrier. Clusters aren't allowed for. A guest that prefers another sort of site has to pay that difference too. A removed host atom goes to a reservoir at either of two limits. Each is where the host meets that pure element (body-centred cubic Ta; N₂ gas) or, if that comes first, where the other element's vacancies cost nothing. Each method has its own limits, which are named as in r²SCAN. These are outer bounds, which ignore antisites, the host's other compounds and any that the guest would form. A relaxation volume is by how much the defect would swell the crystal at a fixed shape (which the bulk modulus also assumes), and directions are on the conventional cell's three axes.", "known_errors": "Against measurements, the main method's activation energies with equilibrium vacancies, taken at a pure element's chemical potential or midway between the two and not at these records' narrower limits, were 51% off on average (2.25 eV, and at worst 101% too high, for Mo in MoSi₂) for 10 cases in TiC, ZrC, NbC, NiAl, MoSi₂, TiSi₂, CoSi₂ and TiN, and 9 were too high. That misses our mark for the values. The other functionals erred alike. The cell's size and the search's limits explain a part. The rest, which wasn't tested, is probably that real samples are off stoichiometry, and diffuse by clusters of defects or along boundaries. So diffusion in a real film may be many decades faster. The barrier wasn't checked apart from the other terms. In tests, a final mesh 1.6 times as dense moved 9 barriers by 0.01 eV on average (0.4% of their size, and 0.03 eV at most), and 21 vacancies' formation energies by 0.03 eV on average (1.4% of their size, and 0.13 eV at most). Cells of twice the size moved 14 barriers by 0.09 eV on average (3.0% of their size, and 0.39 eV at most), and 12 vacancies' formation energies by 0.07 eV on average (2.3% of their size, and 0.29 eV at most). VASP in our DFT code's place moved 7 barriers by 0.01 eV on average (0.3% of their size, and 0.02 eV at most), and 4 vacancies' formation energies by 0.01 eV on average (0.3% of their size, and 0.02 eV at most). The search can miss a lower path or form. Of 53 routes that a test searched again, twice as hard and with other potentials, 4 ended with a saddle or a resting form over 0.1 eV lower, and 2 with one that much higher, by up to 23% of the barrier. Binding energies are less sure in proportion. The denser mesh moved 7 of them by 0.03 eV on average (9% of their size, and 0.06 eV at most), and the larger cells moved 10 by 0.04 eV (10%, and 0.14 eV at most).", "host": {"name": "Ta₂N", "structure": "ε-Fe₂N type, a hexagonal metal with half its octahedral holes filled", "space_group": "P-31m (162)", "r²SCAN lattice constants, Å": [5.29, 5.29, 4.931], "r²SCAN bulk modulus, GPa": 298, "supercell": "108 sites, at least 11.67 Å from their images", "formation energy, eV per atom": {"r²SCAN": -1.03, "PBEsol": -1.06, "RPBE": -0.78, "optB86b-vdW": -1.03, "r²SCAN in VASP": -1.03}, "r²SCAN mean Bader charges, e": {"Ta": 0.93, "N": -1.86}, "r²SCAN chemical potentials, in eV from the pure elements'": {"Ta-rich": {"Ta": 0.0, "N": -3.09}, "N-rich": {"Ta": -1.54, "N": 0.0}}}, "values": {"migration barrier, eV": {"r²SCAN": 3.67, "PBEsol": 3.68, "RPBE": 3.47, "optB86b-vdW": 3.56, "r²SCAN in VASP": 3.68}, "vacancy's formation energy, eV": {"against pure Ta": {"r²SCAN": 2.55, "PBEsol": 2.77, "RPBE": 2.24, "optB86b-vdW": 2.67, "r²SCAN in VASP": 2.54}, "Ta-rich": {"r²SCAN": 2.55, "PBEsol": 2.77, "RPBE": 2.24, "optB86b-vdW": 2.67, "r²SCAN in VASP": 2.54}, "N-rich": {"r²SCAN": 1.0, "PBEsol": 1.18, "RPBE": 1.06, "optB86b-vdW": 1.12, "r²SCAN in VASP": 1.0}}, "activation energy with equilibrium vacancies, eV": {"Ta-rich": {"r²SCAN": 5.75, "PBEsol": 6.04, "RPBE": 5.27, "optB86b-vdW": 5.82, "r²SCAN in VASP": 5.75}, "N-rich": {"r²SCAN": 4.21, "PBEsol": 4.45, "RPBE": 4.1, "optB86b-vdW": 4.27, "r²SCAN in VASP": 4.2}}, "binding energy of the lowest pair, eV": {"r²SCAN": 0.47, "PBEsol": 0.42, "RPBE": 0.43, "optB86b-vdW": 0.42, "r²SCAN in VASP": 0.47}, "activation energy at a fixed concentration of vacancies, eV": {"r²SCAN": 3.21, "PBEsol": 3.27, "RPBE": 3.04, "optB86b-vdW": 3.15, "r²SCAN in VASP": 3.21}, "r²SCAN binding energy of a pair 4.93 Å apart, partly with the quicker settings, eV": 0.0, "the path's highest hop that moves the guest": {"in which": "the guest moves 3.11 Å", "its top over the lowest pair, eV": {"r²SCAN": 3.23, "PBEsol": 3.42, "RPBE": 3.03, "optB86b-vdW": 3.21, "r²SCAN in VASP": 3.22}}, "directions": "That barrier is for travel within the (0 0 1) plane or any equivalent. A vacancy that goes further than 5.5 Å from the guest wasn't tried, and might open more directions at that barrier.", "migration barrier in all three dimensions (an upper bound), eV": {"r²SCAN": 4.68, "PBEsol": 4.86, "RPBE": 4.42, "optB86b-vdW": 4.66}, "agreement": "r²SCAN, PBEsol, RPBE and optB86b-vdW put the migration barrier from 3.47 to 3.68 eV, a spread of 6% of r²SCAN's value."}, "rates": {"about": "Each is log₁₀ of a rate in s⁻¹, as ν exp(−E/kT) with that functional's energy. ν is 3.3 THz, the frequency in a sine-shaped well of the limiting hop's r²SCAN height, length and mass. That leaves out the entropy and the number of equivalent hops, which can add two or more decades, and an error of 0.1 eV is 0.75 decades at 400 °C.", "one pair's passages over the highest saddle": {"100 °C": {"r²SCAN": -37.1, "PBEsol": -37.2, "RPBE": -34.3, "optB86b-vdW": -35.6}, "400 °C": {"r²SCAN": -15.0, "PBEsol": -15.1, "RPBE": -13.4, "optB86b-vdW": -14.2}, "800 °C": {"r²SCAN": -4.7, "PBEsol": -4.8, "RPBE": -3.8, "optB86b-vdW": -4.2}}}, "the lowest form, in r²SCAN": {"form": "The guest is on a site of Ta, 0.15 Å from its centre. Empty site: Ta (3.1 Å from the guest).", "guest's nearest atoms' distances, Å": {"N": [2.07, 2.13, 2.13]}, "guest's Bader charge, e": -0.1, "guest's Bader volume, Å³": 19.5, "guest's moment, μB": 0.0, "relaxation volume, Å³": -6.7, "atoms around the guest (x y z from it, Å)": "N 1.61 0.00 1.31; N -0.97 -1.51 -1.15; N -0.97 1.51 -1.15; Ta 2.51 1.50 0.08; Ta 2.51 -1.50 0.08; Ta 0.77 1.52 -2.41; Ta 0.77 -1.52 -2.41; Ta -0.13 3.00 0.12; Ta -0.13 -3.00 0.12; Ta 0.68 -1.52 2.52; Ta 0.68 1.52 2.52; Ta -1.87 0.00 -2.40; Ta -2.72 1.48 0.15; Ta -2.72 -1.48 0.15"}, "the highest saddle, in r²SCAN": {"on a hop in which": "an atom of Ta moves 2.89 Å", "that atom's nearest atoms' distances, Å": {"N": [2.0], "Ta": [2.59]}, "guest's nearest atoms' distances, Å": {"N": [2.08, 2.14, 2.18], "Ta": [2.66]}, "guest's Bader charge, e": -0.16, "guest's Bader volume, Å³": 18.3, "guest's moment, μB": 0.0, "relaxation volume, Å³": -3.1, "atoms around the guest (x y z from it, Å)": "N 1.63 -0.05 1.29; N -0.97 1.51 -1.17; N -0.94 -1.43 -1.35; Ta -1.54 -2.13 0.43; Ta 2.53 1.46 0.08; Ta 2.49 -1.58 0.05; Ta 0.77 1.50 -2.43; Ta 0.84 -1.55 -2.39; Ta -0.12 2.98 0.11; Ta 0.74 1.47 2.50; Ta 0.70 -1.54 2.52; Ta -2.74 1.44 0.09; Ta -1.85 0.02 -2.49; Ta -1.91 -0.08 2.51"}, "path": {"about": "Energies here are r²SCAN's with the quicker settings, over form A, which is the lowest with the final ones. These hops can be repeated without end, and each round advances the guest by 2.65 Å along [1 1 0] on average.", "forms": {"A": {"energy, eV": 0.0, "form": "The guest is on a site of Ta, 0.15 Å from its centre. Empty site: Ta (3.1 Å from the guest)."}, "B": {"energy, eV": 0.14, "form": "The guest is on a site of Ta, 0.13 Å from its centre. Empty site: Ta (3.2 Å from the guest)."}, "C": {"energy, eV": 0.4, "form": "The guest is on a site of Ta, 0.06 Å from its centre. Empty site: Ta (3.0 Å from the guest)."}}, "hops": [{"from": "A", "to": "B", "in which": "an atom of Ta moves 2.84 Å", "top, eV": 3.03}, {"from": "B", "to": "C", "in which": "an atom of Ta moves 2.89 Å", "top, eV": 3.64}, {"from": "C", "to": "B", "in which": "the guest moves 3.11 Å", "top, eV": 3.16}, {"from": "B", "to": "A", "in which": "an atom of Ta moves 2.84 Å", "top, eV": 3.03}]}, "run_times": ["r²SCAN relaxation of the perfect supercell, in our DFT code (108 atoms): 62 s on 16 vCPUs (AMD EPYC).", "r²SCAN single points at the full cutoff, on the fine mesh with a search for lower electronic states, and on the coarse mesh, in our DFT code, 2 runs (107 to 108 atoms): 356 to 373 s each on 32 vCPUs (AMD EPYC).", "single points in PBEsol, RPBE, optB86b-vdW, in our DFT code, 2 runs (107 to 108 atoms): 112 to 140 s each on 8 vCPUs (AMD EPYC).", "relaxations of a reference crystal or molecule in each functional, in our DFT code, 8 runs (1 to 9 atoms): 5 to 60 s each on 8 vCPUs (AMD EPYC).", "a search for forms and paths with the learned potential PET-OMat-S 1.0, which only proposes structures (107 atoms): 885 s on 8 vCPUs (AMD EPYC).", "a stretch of the search for the lowest path, which is many r²SCAN relaxations and elastic bands, in our DFT code (107 atoms): 279 s on one H100.", "r²SCAN single points at the full cutoff, on the fine mesh with a search for lower electronic states, and on the coarse mesh, in our DFT code, 8 runs (107 to 108 atoms): 33 to 49 s each on one H100.", "single points in PBEsol, RPBE, optB86b-vdW, in our DFT code, 2 runs (107 to 108 atoms): 11 to 54 s each on one H100.", "a search for single sites' forms with the learned potential PET-OMat-S 1.0, which only proposes structures, 2 runs (107 to 108 atoms): 81 to 506 s each on 4 vCPUs (AMD EPYC).", "r²SCAN relaxations of one site, in our DFT code, 2 runs (107 to 108 atoms): 264 to 291 s each on 8 vCPUs (AMD EPYC, Intel Xeon 6975P-C)."]}